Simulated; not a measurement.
{"material": "amorphous Zr₆₃Ta₃₇", "nominal_atomic_percent": {"Ta": 37.0, "Zr": 63.0}, "how_its_cells_were_made": "The learned potential PET-MAD-S 1.6 cooled 6 melts of about 100 atoms (starting temperature 2300 to 2500 K) at 18 to 19 K/ps, with its pressure corrected to DFT's, to 45% of their starting temperature, and then to 300 K in a few ps. VASP, in r²SCAN at one k-point, without spin, then relaxed each glass's atoms and volume at 0 K. So fast a quench leaves more disorder than a real glass has, and the composition may really crystallise or unmix.", "cell": "Number 2 of 6. One cell's values scatter about the glass's.", "atoms_in_the_cell": {"Ta": 38, "Zr": 64}, "structure": {"method": "A learned potential's quench, relaxed in r²SCAN by VASP.", "cubic_cell_side_angstrom": 12.983, "positions_angstrom": {"Ta": [[1.28, 10.05, 8.93], [8.9, 12.45, 3.48], [8.14, 4.22, 12.55], [12.26, 7.03, 11.96], [12.26, 2.62, 5.38], [10.3, 7.38, 5.94], [1.41, 3.94, 4.35], [5.85, 3.64, 2.34], [3.27, 5.62, 5.35], [4.39, 2.98, 4.95], [2.03, 2.93, 6.76], [6.42, 11.55, 4.48], [12.25, 8.96, 7.35], [7.57, 6.79, 3.98], [6.88, 1.57, 4.22], [10.87, 12.37, 11.3], [10.96, 10.49, 2.57], [8.61, 0.62, 9.1], [1.43, 6.33, 3.13], [10.22, 1.48, 6.93], [2.82, 8.48, 4.35], [4.45, 8.21, 12.74], [2.5, 9.1, 1.73], [5.84, 12.92, 8.62], [10.49, 6.16, 8.34], [5.28, 7.49, 5.43], [5.06, 1.84, 0.1], [11.45, 0.08, 1.93], [4.82, 0.38, 5.91], [6.46, 4.67, 4.98], [0.67, 11.06, 3.01], [2.2, 5.17, 8.3], [4.48, 1.04, 2.68], [1.57, 2.11, 9.57], [6.42, 12.17, 1.82], [4.22, 2.08, 8.19], [9.14, 1.66, 11.59], [10.2, 6.04, 0.63]], "Zr": [[6.81, 5.4, 10.18], [9.42, 6.93, 10.91], [1.82, 12.9, 1.22], [10.91, 4.39, 11.26], [9.44, 8.95, 8.27], [2.22, 6.39, 0.1], [10.43, 10.3, 5.45], [4.54, 6.43, 2.59], [7.35, 7.01, 0.72], [5.17, 7.65, 8.31], [11.7, 9.61, 10.4], [5.06, 4.75, 7.54], [3.78, 0.33, 10.79], [5.36, 9.25, 2.75], [4.42, 10.24, 10.15], [10.17, 7.69, 3.14], [12.33, 3.84, 8.11], [0.74, 12.35, 10.57], [0.19, 7.05, 9.28], [2.87, 12.5, 8.07], [3.53, 11.42, 3.52], [9.08, 3.59, 9.07], [7.07, 2.41, 7.03], [7.74, 9.07, 5.46], [7.72, 1.7, 1.32], [6.77, 8.26, 10.64], [3.15, 7.09, 10.31], [2.36, 8.0, 7.2], [12.62, 10.86, 0.24], [0.2, 2.16, 2.53], [9.62, 4.42, 5.96], [4.34, 10.32, 6.27], [12.61, 1.52, 12.52], [5.13, 5.0, 12.79], [0.88, 4.57, 10.91], [11.59, 5.07, 3.6], [6.41, 2.39, 10.35], [3.08, 3.68, 2.03], [9.81, 2.13, 4.0], [8.53, 4.53, 2.63], [1.17, 10.88, 6.04], [8.19, 9.74, 2.47], [8.21, 12.42, 6.48], [12.85, 8.6, 4.47], [0.03, 4.74, 0.96], [4.03, 11.33, 0.32], [7.75, 6.46, 7.33], [9.95, 9.0, 12.96], [6.59, 12.65, 11.66], [10.47, 2.94, 1.02], [1.92, 0.79, 4.71], [0.24, 0.65, 7.42], [1.84, 9.41, 11.81], [3.79, 3.88, 10.42], [6.74, 9.96, 12.87], [11.76, 12.75, 4.84], [2.3, 2.35, 12.52], [8.65, 10.89, 10.41], [11.1, 11.68, 8.31], [9.15, 11.94, 0.52], [12.69, 8.03, 1.51], [0.12, 6.01, 6.17], [11.48, 1.65, 9.74], [6.73, 10.26, 8.05]]}}, "density": {"method": "The volume that VASP's r²SCAN gave after the learned potential's quench.", "known_error": "Against 31 measured amorphous metals it was 3% high on average, and its root-mean-square error in a change was 9%.", "g_per_cm3": 9.65}, "resistivity": {"method": "Calculated by the Kubo–Greenwood formula, in r²SCAN without spin, by our plane-wave PAW DFT code, at 500 eV on a shifted 3×3×3 mesh. The formula's delta function is broadened to a half-width of 0.1 eV at 1/e of its height. The conductivity is averaged over the axes. The structure is VASP's relaxed one, with no thermal motion, so the temperature enters only by the Fermi function. Spin–orbit coupling, localisation beyond the cell, and a real sample's impurities, voids and surfaces are left out.", "known_error": "It narrowly missed our bar on 93 measured amorphous metals with under 40% of Mn, Fe and Co. It was about 10% low on average, and the root-mean-square error of the logarithm was 26% (32% among films), against 53% for one constant. By a split made afterwards, the 71 that are based on transition metals give 21% against 28%, with 83% of clearly different pairs in the right order, where our bar is 85%. All ten that measure over 300 µΩ cm came out at 0.4 to 0.7 of that. Only one of the 93 held nitrogen, and none was a boride or phosphide of an early transition metal.", "cautions": ["Some of these results are doubtful; see the notes after them."], "at_300_k_microohm_cm": 141.0, "at_other_broadenings_microohm_cm": {"0.05 eV": 146.0, "0.2 eV": 138.0, "0.4 eV": 132.0}, "notes_on_the_results": {"cautions": ["In this cell, the program found no broadening at which the conductivity is level at 300 K.", "Among the checked alloys that were calculated at 100 to 200 µΩ cm, one constant did as well as this method (22%), so a small difference from another such alloy may not be real."]}}, "density_of_states": {"method": "Our sums over the same levels, in r²SCAN without spin, by our plane-wave PAW DFT code, each broadened by exp(−x²/s²) with s = 0.15 eV, and counting both spins.", "known_error": "It wasn't checked against measurements. A measured Sommerfeld coefficient is larger than the bare one, by the electrons' coupling to vibrations and spins.", "at_the_fermi_level_per_ev_and_atom": 1.1}, "run_times": ["r²SCAN ground state and Kubo–Greenwood sums in our DFT code (102 atoms): 555 s on 16 vCPUs (AMD EPYC)."]}